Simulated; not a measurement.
{"formula": "Ag2AsOF5", "space_group": "Imm2", "property": "lattice thermal conductivity", "of": {"temperature_K": 300}, "method": {"name": "harmonic phonons by finite displacements in r²SCAN", "program": "Our DFT code for the forces and phonopy 4.13 for the interpolation, with our own scripts for the force constants and sums", "known_error": "In our tests of r²SCAN, 11 of 136 crystals with a measured structure had an imaginary mode, and in 7 crystals whose lowest mode was at 20i to 73i cm⁻¹, VASP's lay within 9 cm⁻¹ of it."}, "notes": ["Wavevectors q are in the reciprocal axes of the conventional cell. After ≡ comes the shortest equivalent one.", "The remaining notes are on the crystal's structure and ground state.", "r²SCAN puts Cu's and Ag's filled d levels too high, so such a compound's gap is typically 1 to 2 eV too narrow, and can close."], "caution": "Some of these results are doubtful; see the notes after them.", "structure": {"cell": {"a": 6.196, "b": 7.875, "c": 6.275}, "sites": [["Ag", "4d", 0, 0.2426, 0], ["As", "2a", 0, 0, 0.4384], ["O", "2a", 0, 0, 0.1694], ["F", "2a", 0, 0, 0.7221], ["F", "4c", 0.2908, 0, 0.4627], ["F", "4d", 0, 0.224, 0.4628]], "relaxed_in": "r²SCAN", "starting_structure": "a calculated one, made by putting other elements into a structure from the Materials Project or the Crystallography Open Database and relaxing it with the learned potential PET-OMat"}, "values": {"conductivity_W_per_m_K": null}, "ground_state": {"method": "r²SCAN", "program": "our DFT code", "energy_above_hull_meV_per_atom": 66, "magnetic_order": "none"}, "notes_on_the_results": {"notes": ["No conductivity was calculated, since the Boltzmann equation needs every phonon to be real.", "There are imaginary modes at 5 of the 5 wavevectors that were calculated. The lowest calculated mode is 54i cm⁻¹ at the zone-boundary point q = (0, 0, 1) ≡ (0, 1, 0). It has 81% of its kinetic energy on F and 14% on O. F moves furthest. So the crystal would distort at 0 K, unless zero-point motion prevents it. Heat can make such a structure stable, which harmonic phonons can't show."]}, "run_times": {"this_property": ["Our DFT code, r²SCAN single point, 19 runs (9 atoms, 6×6×6 k-mesh): 22 to 30 s each on 4 vCPUs (AMD EPYC), summing to 8.5 min.", "Our DFT code, r²SCAN single point, 57 runs (18 atoms, 108 k-points): 15 to 31 s each on 16 vCPUs (AMD EPYC), summing to 20 min.", "Our DFT code, r²SCAN DFPT permittivity and Born charges with their ground state (9 atoms, 108 k-points, further k-points of its own for the field's response): 19 s on 16 vCPUs (AMD EPYC).", "phonopy, phonon spectrum and thermal properties from given force constants (9 atoms): 5 s on 4 vCPUs (AMD EPYC).", "phonopy, phonon density of states from given force constants (9 atoms): 3 s on 4 vCPUs (AMD EPYC).", "Together these used 5.9 vCPU-hours."]}}